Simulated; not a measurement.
{"material": "amorphous SiO₂/largely crystalline HfO₂ with an oxide layer of Tl, at 10.9×10¹⁴ cations/cm²", "family": "thinner and thicker dipole layers between amorphous silica and largely crystalline hafnia", "design": {"dopant": "Tl", "codopant": null, "share": 50, "cations": 12}, "added_cations_1e14_per_cm2": {"Tl": 10.88}, "method": "Learned potentials made this structure. NEP89 quenched the two films, and PET-MAD relaxed them, and then, with every mass set to 25 u, melted the middle of the stack at 5000 K, held it at 3200 K for 4.5 ps, cooled it to 1400 K in 9 ps and then to 100 K, and relaxed it. r²SCAN at 500 eV (PAW, Γ point, dipole correction) then relaxed it for up to 12 steps, towards 0.12 eV/Å. Atoms tagged 0 stayed where the potentials put them, and those tagged 2 moved as one body. The undoped stacks' and crystalline oxides' values were calculated beforehand in the DFT code, with the same PAW files. A threshold shift is the vacuum step of a blank, which is the same stack with a layer of HfO₂, less this stack's. The blank's layer has as many cations as this one. What HSE06 adds to the blank is taken from a blank with eight. No cell was tested for whether bonds still join the silica to the hafnia.", "check_against_measurements": "At this dose the method failed its check. With La, Al and Y, mean shifts from the blank were 0.37 V off, where predicting no shift gives 0.29, though the three came out in the measured order. From the stack with no layer, which wasn't the check's zero, they were 0.20 V off. The measured values were interpolated or scaled from other doses, and the other elements and quantities are unchecked at this one. No measured shift was compared for Tl.", "limits": "There is no silicon channel, gate metal or fixed charge, and the layer was put at the interface by hand. The potentials have no explicit long-range electrostatics. PET-MAD's energies favour large dipoles more than r²SCAN's do, so it probably exaggerates differences between layers. The slab's free faces can set its gap. The melt's height is fixed by an assumed volume for each oxide, which the added thickness mostly repeats.", "note": "This is one small glass. Its step scatters from glass to glass by 0.6 to 1.2 V, depending on the layer, so only the mean of many is a prediction. A state's shares are as the DFT code divides it among the atoms, and another division would give other shares.", "zero_of_the_shifts": "The blank only adds HfO₂ to HfO₂, which should shift nothing, yet its vacuum step lies 0.41 ± 0.05 V from that of the stack with no layer, for an unknown cause. So the zero of these shifts is unsure by about that much, and those from the blank were mostly more negative than the measured ones.", "threshold_shift_of_all_cells_V": {"mean": -1.462, "standard_error": 0.076, "cells": 119, "mean_from_the_stack_with_no_layer": -1.042}, "r2SCAN": {"vacuum_step_hafnia_less_silica_eV": 0.057, "slab_gap_eV": 2.433, "highest_filled_state_shares": {"Si": 0.0, "O": 0.68, "Hf": 0.04, "Tl": 0.27}, "lowest_empty_state_shares": {"Si": 0.03, "O": 0.31, "Hf": 0.0, "Tl": 0.65}, "threshold_shift_V": -1.32, "largest_force_left_eV_per_angstrom": 0.075, "dopants": {"Tl": {"effective_coordination_number": 2.99, "oxygen_bond_angstrom": 2.555, "share_of_its_oxygens_on_Si": 0.5, "share_of_its_oxygens_on_Hf": 0.5}}, "Si_O_Si_bridges": 46, "oxygens_on_one_Si": 5, "O_O_bonds": 0}, "structure_from_the_learned_potentials": {"cell_angstrom": [10.5, 10.5, 31.0], "elements": "Si Si O O Si O Si O Si Si O O O O O O Si O O Si O O Si O O O O O Si O O O O Si O O Si Si O O Si O Si Si O O Si Si O O O O O O Si O O O O O O O Si O O Si O Si Si O O Si O O O Hf Hf O Hf Hf O Hf Hf O O O O O O Hf O O O O O O O O O Hf Hf O O O Hf Hf O O O Hf O O O O Hf O Hf O O Hf Hf O Hf Hf Hf Hf O O O O O Hf O Hf O O O O O Hf O O O Hf Tl Tl Tl O O Tl Tl Tl Tl Tl Tl Tl Tl Tl O O O O", "tags": "101011110001111000100001101100000001100111100011101010011100011000010001112212221112122122111221222121121112122221211122121121211122221121211122111111111111111111", "positions_angstrom": [[10.449, 5.195, 11.263], [3.743, 7.962, 6.449], [0.202, 10.094, 13.151], [6.683, 7.696, 8.344], [9.335, 6.076, 13.841], [1.324, 7.862, 9.752], [7.461, 9.099, 11.391], [2.675, 5.549, 9.44], [7.82, 4.75, 7.502], [2.595, 2.684, 7.779], [5.491, 1.182, 6.616], [2.16, 9.604, 18.105], [3.594, 6.748, 11.872], [8.375, 10.452, 11.846], [6.263, 9.708, 10.461], [7.615, 5.301, 9.021], [2.109, 6.927, 8.759], [10.08, 1.79, 8.615], [5.975, 6.723, 10.717], [6.416, 6.373, 9.229], [4.412, 10.348, 8.578], [3.906, 3.559, 8.098], [4.159, 0.345, 7.041], [6.845, 8.355, 12.708], [4.693, 1.211, 11.04], [9.396, 4.462, 7.339], [5.741, 5.795, 13.023], [5.644, 7.736, 14.931], [6.806, 7.455, 6.733], [1.114, 6.364, 7.627], [6.284, 1.548, 9.112], [2.072, 2.208, 9.215], [2.573, 7.153, 5.597], [4.028, 4.717, 9.219], [5.128, 5.672, 8.566], [0.15, 3.789, 10.415], [9.976, 7.969, 9.914], [6.64, 1.864, 7.547], [7.368, 5.939, 6.477], [10.172, 5.453, 15.034], [10.016, 10.476, 11.722], [1.828, 7.99, 13.137], [0.496, 8.626, 13.887], [9.496, 8.738, 6.805], [3.752, 9.564, 6.149], [1.523, 3.654, 7.105], [6.493, 7.115, 13.736], [0.5, 2.308, 9.842], [4.583, 4.48, 10.804], [0.493, 5.216, 5.409], [9.826, 7.593, 13.419], [6.892, 3.44, 7.27], [10.039, 6.333, 10.234], [9.544, 8.254, 8.366], [1.056, 6.641, 6.035], [8.407, 8.092, 10.605], [10.453, 9.422, 10.62], [0.202, 1.38, 11.175], [3.296, 7.754, 8.014], [2.926, 1.389, 6.888], [8.011, 1.134, 7.149], [9.332, 5.112, 12.473], [2.353, 6.443, 12.924], [10.473, 7.84, 5.852], [5.292, 7.533, 6.117], [9.605, 1.288, 7.121], [10.063, 10.273, 6.739], [5.348, 0.398, 9.84], [0.107, 3.94, 6.401], [7.954, 8.522, 6.262], [10.096, 2.412, 6.013], [4.937, 5.9, 11.644], [5.583, 7.039, 19.76], [8.328, 7.089, 19.697], [1.893, 4.032, 23.774], [8.613, 0.531, 25.155], [4.623, 0.626, 21.494], [4.611, 7.537, 23.58], [3.366, 0.533, 25.165], [6.027, 2.282, 24.055], [5.411, 9.274, 21.859], [1.52, 9.243, 20.045], [1.775, 2.366, 20.227], [9.864, 4.035, 23.569], [0.523, 2.319, 21.922], [9.863, 0.534, 23.573], [4.662, 2.286, 25.531], [8.318, 0.947, 19.67], [4.612, 0.537, 23.577], [0.78, 5.783, 24.055], [5.429, 1.036, 19.633], [2.886, 7.744, 20.289], [5.836, 2.289, 21.93], [9.861, 7.534, 23.57], [1.892, 7.535, 23.775], [3.29, 5.766, 21.688], [9.91, 2.286, 25.529], [7.47, 9.284, 25.579], [7.47, 5.779, 25.584], [3.78, 0.372, 18.349], [6.027, 9.283, 24.057], [3.287, 2.268, 21.59], [5.8, 5.746, 21.964], [2.22, 2.283, 25.591], [9.497, 7.518, 21.367], [7.073, 2.367, 20.257], [2.772, 5.709, 14.254], [2.221, 9.284, 25.59], [0.537, 0.631, 19.91], [3.365, 7.533, 25.167], [7.142, 0.533, 23.764], [4.612, 4.04, 23.58], [1.892, 0.533, 23.777], [0.592, 9.313, 21.896], [0.779, 2.283, 24.059], [8.467, 2.334, 21.764], [7.049, 5.702, 20.308], [8.567, 9.304, 21.354], [9.911, 9.279, 25.53], [8.616, 7.53, 25.156], [9.644, 4.038, 21.482], [7.469, 2.281, 25.578], [9.56, 0.557, 21.367], [4.545, 7.411, 21.392], [0.778, 9.282, 24.058], [1.801, 5.886, 20.15], [7.142, 4.033, 23.765], [0.376, 7.563, 19.85], [2.616, 1.957, 18.331], [3.154, 10.431, 20.379], [7.139, 7.531, 23.771], [3.365, 4.033, 25.166], [9.911, 5.78, 25.526], [8.615, 4.03, 25.154], [0.503, 5.766, 21.822], [8.45, 5.72, 21.81], [4.662, 5.784, 25.541], [4.724, 10.412, 16.772], [2.219, 5.784, 25.586], [4.356, 4.059, 21.435], [1.738, 5.872, 18.113], [8.259, 4.022, 19.787], [4.664, 9.286, 25.536], [6.025, 5.781, 24.062], [2.696, 9.408, 11.057], [9.787, 3.746, 17.765], [6.995, 2.72, 11.477], [7.803, 6.35, 14.323], [1.331, 5.503, 12.06], [4.647, 9.995, 14.543], [3.042, 2.309, 12.209], [2.928, 7.559, 16.54], [10.112, 7.044, 17.286], [1.458, 3.958, 15.044], [0.463, 0.368, 16.836], [7.296, 9.321, 18.967], [6.362, 6.741, 16.997], [3.704, 4.232, 17.617], [0.458, 3.937, 19.895], [0.732, 8.808, 15.446], [2.956, 4.117, 19.908], [5.733, 4.029, 19.921]]}, "structure_after_r2SCAN": {"cell_angstrom": [10.5, 10.5, 31.0], "elements": "Si Si O O Si O Si O Si Si O O O O O O Si O O Si O O Si O O O O O Si O O O O Si O O Si Si O O Si O Si Si O O Si Si O O O O O O Si O O O O O O O Si O O Si O Si Si O O Si O O O Hf Hf O Hf Hf O Hf Hf O O O O O O Hf O O O O O O O O O Hf Hf O O O Hf Hf O O O Hf O O O O Hf O Hf O O Hf Hf O Hf Hf Hf Hf O O O O O Hf O Hf O O O O O Hf O O O Hf Tl Tl Tl O O Tl Tl Tl Tl Tl Tl Tl Tl Tl O O O O", "tags": "101011110001111000100001101100000001100111100011101010011100011000010001112212221112122122111221222121121112122221211122121121211122221121211122111111111111111111", "positions_angstrom": [[10.411, 5.18, 11.217], [3.743, 7.962, 6.449], [0.234, 10.049, 13.11], [6.683, 7.696, 8.344], [9.294, 6.077, 13.742], [1.316, 7.845, 9.76], [7.453, 9.105, 11.395], [2.674, 5.545, 9.423], [7.82, 4.75, 7.502], [2.595, 2.684, 7.779], [5.491, 1.182, 6.616], [1.724, 9.48, 18.008], [3.56, 6.738, 11.851], [8.384, 10.444, 11.85], [6.252, 9.724, 10.471], [7.615, 5.301, 9.021], [2.109, 6.927, 8.759], [10.08, 1.79, 8.615], [5.959, 6.73, 10.71], [6.416, 6.373, 9.229], [4.412, 10.348, 8.578], [3.906, 3.559, 8.098], [4.159, 0.345, 7.041], [6.815, 8.369, 12.702], [4.659, 1.231, 11.018], [9.396, 4.462, 7.339], [5.709, 5.819, 13.024], [5.628, 7.744, 14.942], [6.806, 7.455, 6.733], [1.114, 6.364, 7.627], [6.284, 1.548, 9.112], [2.072, 2.208, 9.215], [2.573, 7.153, 5.597], [4.028, 4.717, 9.219], [5.128, 5.672, 8.566], [0.116, 3.779, 10.372], [9.965, 7.965, 9.912], [6.64, 1.864, 7.547], [7.368, 5.939, 6.477], [10.185, 5.496, 14.91], [10.023, 10.464, 11.704], [1.8, 7.904, 13.181], [0.433, 8.56, 13.842], [9.496, 8.738, 6.805], [3.752, 9.564, 6.149], [1.523, 3.654, 7.105], [6.471, 7.135, 13.738], [0.506, 2.3, 9.84], [4.582, 4.484, 10.8], [0.493, 5.216, 5.409], [9.774, 7.578, 13.249], [6.892, 3.44, 7.27], [10.012, 6.328, 10.195], [9.544, 8.254, 8.366], [1.056, 6.641, 6.035], [8.39, 8.098, 10.594], [10.44, 9.427, 10.583], [0.216, 1.37, 11.17], [3.296, 7.754, 8.014], [2.926, 1.389, 6.888], [8.011, 1.134, 7.149], [9.272, 5.087, 12.398], [2.33, 6.364, 12.909], [10.473, 7.84, 5.852], [5.292, 7.533, 6.117], [9.605, 1.288, 7.121], [10.063, 10.273, 6.739], [5.338, 0.408, 9.841], [0.107, 3.94, 6.401], [7.954, 8.522, 6.262], [10.096, 2.412, 6.013], [4.919, 5.909, 11.64], [5.073, 6.908, 19.631], [7.835, 6.965, 19.571], [1.368, 3.922, 23.658], [8.088, 0.421, 25.04], [4.097, 0.528, 21.391], [4.086, 7.427, 23.465], [2.841, 0.423, 25.05], [5.502, 2.173, 23.94], [4.889, 9.173, 21.725], [1.017, 9.152, 19.94], [1.282, 2.236, 20.141], [9.339, 3.925, 23.454], [0.006, 2.203, 21.797], [9.338, 0.424, 23.458], [4.137, 2.176, 25.416], [7.793, 0.82, 19.543], [4.087, 0.427, 23.462], [0.255, 5.673, 23.94], [4.909, 0.925, 19.52], [2.396, 7.688, 20.228], [5.326, 2.176, 21.81], [9.336, 7.424, 23.455], [1.367, 7.425, 23.66], [2.789, 5.672, 21.571], [9.385, 2.176, 25.414], [6.945, 9.174, 25.464], [6.945, 5.669, 25.469], [3.288, 0.319, 18.239], [5.502, 9.173, 23.942], [2.778, 2.18, 21.514], [5.297, 5.634, 21.842], [1.695, 2.174, 25.475], [8.988, 7.407, 21.248], [6.567, 2.246, 20.138], [2.788, 5.547, 14.17], [1.696, 9.174, 25.474], [0.002, 0.518, 19.765], [2.84, 7.423, 25.052], [6.617, 0.423, 23.648], [4.087, 3.931, 23.464], [1.367, 0.423, 23.662], [0.065, 9.217, 21.772], [0.254, 2.173, 23.943], [7.952, 2.219, 21.638], [6.55, 5.583, 20.184], [8.048, 9.184, 21.219], [9.386, 9.17, 25.414], [8.091, 7.42, 25.041], [9.136, 3.925, 21.364], [6.944, 2.171, 25.463], [9.042, 0.436, 21.242], [4.062, 7.308, 21.284], [0.254, 9.172, 23.943], [1.326, 5.8, 20.076], [6.617, 3.923, 23.65], [-0.109, 7.451, 19.737], [2.109, 1.873, 18.218], [2.58, 10.424, 20.294], [6.614, 7.421, 23.656], [2.84, 3.923, 25.051], [9.386, 5.671, 25.411], [8.09, 3.921, 25.039], [-0.005, 5.652, 21.704], [7.939, 5.604, 21.691], [4.137, 5.674, 25.426], [4.215, 10.517, 16.617], [1.694, 5.674, 25.471], [3.854, 3.952, 21.34], [1.372, 5.831, 18.02], [7.755, 3.904, 19.657], [4.139, 9.176, 25.42], [5.5, 5.671, 23.947], [2.727, 9.348, 11.12], [9.301, 3.578, 17.686], [6.902, 2.708, 11.532], [7.786, 6.355, 14.281], [1.29, 5.485, 12.007], [4.388, 9.842, 14.501], [3.044, 2.207, 12.397], [2.631, 7.487, 16.611], [9.76, 6.899, 17.198], [1.344, 3.904, 15.07], [0.02, 0.253, 16.777], [6.754, 9.198, 18.859], [6.058, 6.48, 16.926], [3.379, 4.14, 17.649], [-0.042, 3.824, 19.769], [0.539, 8.706, 15.412], [2.442, 4.0, 19.831], [5.214, 3.91, 19.797]]}, "run_times": ["melt and quench of 2 cells with the learned potential PET-MAD, 64 runs (162 atoms): 2,665 to 5,609 s each on 4 vCPUs (AMD EPYC, Intel Xeon).", "r²SCAN relaxation, 119 runs (162 atoms): 107 to 829 s each on 16 vCPUs (AMD EPYC, Intel Xeon).", "HSE06 single point, 4 runs (162 atoms): 426 to 900 s each on 16 vCPUs (AMD EPYC, Intel Xeon)."]}